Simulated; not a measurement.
{"formula": "Y5Al2Sb", "space_group": "I4/mcm", "property": "Bader charges", "method": {"name": "r²SCAN, with Bader's analysis of the density", "program": "our DFT code", "known_error": "In our tests on over 100 crystals, our DFT code's and VASP's mean charges of an element differed by 0.01 e in the median, and by about 0.3 e at most, in perchlorates, where our DFT code's match a calculation with all the electrons."}, "notes": ["Sites are numbered by element in the order of the structure's list, and are given only where an element's atoms differ by 0.05 e or more.", "A Bader charge is not an oxidation state: in a salt it's usually smaller, and in an alloy it also counts how the atoms share the space.", "Our own script averages the atoms' charges, and gives any maximum of the density on a bond between two like atoms of a non-metal or metalloid to those atoms.", "Electrons between the atoms, as in an electride, count as an atom's unless the density has a maximum there.", "The values leave out spin–orbit coupling."], "caution": "The crystal's structure or ground state is in some doubt; see the notes after the results.", "values": {"mean_charges_e": {"Y": 1.29, "Al": -2.03, "Sb": -2.2}, "charges_of_unlike_sites_e": {"Y1": 1.36, "Y2": 1.27}, "mean_basin_volumes_Å3": {"Y": 20.3, "Al": 34.9, "Sb": 44.1}, "electrons_outside_the_atoms_per_formula_unit": 0.19}, "structure": {"cell": {"a": 7.991, "c": 13.643}, "sites": [["Y", "4c", 0, 0, 0], ["Y", "16l", 0.163, 0.663, 0.1463], ["Al", "8h", 0.3738, 0.8738, 0], ["Sb", "4a", 0, 0, 0.25]], "relaxed_in": "r²SCAN", "starting_structure": "a calculated one from the Alexandria database"}, "ground_state": {"method": "r²SCAN", "program": "our DFT code", "energy_above_hull_meV_per_atom": 21, "magnetic_order": "ferromagnetic", "kind_of_order_is_decided_in_this_method": false}, "notes_on_the_results": {"notes": ["The density has maxima away from the nuclei, whose 0.19 electrons per formula unit belong to no atom.", "The remaining notes are on the crystal's structure and ground state.", "The crystal lies 21 meV per atom above another structure of this formula, one from our own calculations in space group Cmcm.", "The magnetic order is undecided, since the lowest states are too close to rank with confidence. DFT often gives a metal weak moments that the real one lacks, so this one's may not be real."]}, "run_times": {"this_property": ["Our DFT code, r²SCAN single point with Bader charges, 2 runs (16 atoms, 200 k-points, spin-polarised): 47 s to 1.8 min each on 16 vCPUs (AMD EPYC)."]}}